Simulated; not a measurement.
{"series": "Capture at the levels of Ti_Zr in monoclinic ZrO₂", "what_changes": "the charge", "about": "These values are gathered from the members' own records, and the series may have further members that aren't given here. A pair of members is compared in the methods that have both. The methods disagree on it if two put it in opposite orders, each by more than any stated margin, and it's otherwise too close to tell if one is within that margin. Signs are counted likewise. A percentage is null where the mean size is within the margin. Agreement between methods doesn't show that they're right.", "quantities": [{"quantity": "the level above the valence band, in eV", "methods_and_checks": ["DFT, in supercells of 120 to 224 sites, with the screened hybrid HSE06, r²SCAN with 1/ε∞ of exact exchange (DD-r²SCAN), the middle-range hybrid HISS and plain r²SCAN. Each has its own band edges and its own curves, along the line between the two charges' minima. A small v is a vacancy. HSE06's levels passed their lab check, missing 55 measured ones, mostly in Si, Ge and GaN, by 0.13 eV on average (10% of the gap), while HISS's and r²SCAN's failed it. HSE06's differences within a host missed by 0.14 eV, nearly their own mean size, its only three in oxides were about 0.4 eV too shallow, and no gate oxide or silicon nitride was checked."], "members": [{"member": "(+2/+1)", "note": "Its own record has further notes. The search for starts, in HSE06 or r²SCAN, met a state well under its own lowest Ti_Zr(+2), at this charge or another, in which the host had rearranged further or another defect had formed. That state wasn't taken as a start. The search for starts, in HSE06 or r²SCAN, met a state well under its own lowest Ti_Zr(+1), at this charge or another, in which the host had rearranged further or another defect had formed. That state wasn't taken as a start.", "HSE06": 0.27, "DD-r²SCAN": 0.67, "HISS": 0.77}, {"member": "(+1/0)", "note": "Its own record has further notes. The search for starts, in HSE06 or r²SCAN, met a state well under its own lowest Ti_Zr(+1), at this charge or another, in which the host had rearranged further or another defect had formed. That state wasn't taken as a start.", "HSE06": 0.43, "DD-r²SCAN": 0.85, "HISS": 0.95}, {"member": "(0/-1)", "HSE06": 3.73, "DD-r²SCAN": 4.01, "HISS": 3.89, "r²SCAN": 3.34}, {"member": "(-1/-2)", "note": "It's outside the gap in r²SCAN.", "HSE06": 5.14, "DD-r²SCAN": 5.45, "HISS": 5.72, "r²SCAN": 4.24}], "agreement": {"margin": 0.03, "all methods": {"on_each_member's_sign": {"agree": 4, "disagree": 0}, "on_each_pair's_order": {"agree": 6, "disagree": 0}}, "DD-r²SCAN against HSE06": {"on_each_member's_sign": {"agree": 4, "disagree": 0}, "on_each_pair's_order": {"agree": 6, "disagree": 0}, "mean_difference": 0.353, "mean_absolute_difference_as_percent_of_the_mean_size": 14.7, "mean_absolute_difference_in_changes_between_members_as_percent_of_their_mean_size": 2.8}, "HISS against HSE06": {"on_each_member's_sign": {"agree": 4, "disagree": 0}, "on_each_pair's_order": {"agree": 6, "disagree": 0}, "mean_difference": 0.44, "mean_absolute_difference_as_percent_of_the_mean_size": 18.4, "mean_absolute_difference_in_changes_between_members_as_percent_of_their_mean_size": 7.1}, "r²SCAN against HSE06": {"on_each_member's_sign": {"disagree": 0}, "on_each_pair's_order": {"disagree": 0}, "mean_difference": -0.645, "mean_absolute_difference_as_percent_of_the_mean_size": 14.5, "mean_absolute_difference_in_changes_between_members_as_percent_of_their_mean_size": 36.2}}}, {"quantity": "the mean of the two charges' relaxation energies, in eV", "methods_and_checks": ["DFT, in supercells of 120 to 224 sites, with the screened hybrid HSE06, r²SCAN with 1/ε∞ of exact exchange (DD-r²SCAN), the middle-range hybrid HISS and plain r²SCAN. Each has its own band edges and its own curves, along the line between the two charges' minima. A small v is a vacancy. These missed their lab check: 20 in HSE06, mostly in GaN, were too large by 0.17 eV on average (53% of their mean), as an offset and not a factor, though changes within a host were good to 28%."], "members": [{"member": "(+2/+1)", "note": "Its own record has further notes. HSE06's, DD-r²SCAN's and HISS's rest on an extended curve.", "HSE06": 1.34, "DD-r²SCAN": 1.23, "HISS": 1.41}, {"member": "(+1/0)", "note": "Its own record has further notes. HSE06's, DD-r²SCAN's and HISS's rest on an extended curve.", "HSE06": 1.23, "DD-r²SCAN": 1.27, "HISS": 1.49}, {"member": "(0/-1)", "note": "r²SCAN's rests on an extended curve.", "HSE06": 1.04, "DD-r²SCAN": 1.07, "HISS": 1.16, "r²SCAN": 0.85}, {"member": "(-1/-2)", "note": "HSE06's, DD-r²SCAN's and r²SCAN's rest on an extended curve.", "HSE06": 0.79, "DD-r²SCAN": 0.86, "HISS": 0.99, "r²SCAN": 0.52}], "agreement": {"margin": 0.03, "all methods": {"on_each_member's_sign": {"agree": 4, "disagree": 0}, "on_each_pair's_order": {"agree": 5}}, "DD-r²SCAN against HSE06": {"on_each_member's_sign": {"agree": 4, "disagree": 0}, "on_each_pair's_order": {"agree": 5}, "mean_difference": 0.0075, "mean_absolute_difference_as_percent_of_the_mean_size": 5.7, "mean_absolute_difference_in_changes_between_members_as_percent_of_their_mean_size": 29.9}, "HISS against HSE06": {"on_each_member's_sign": {"agree": 4, "disagree": 0}, "on_each_pair's_order": {"agree": 5}, "mean_difference": 0.162, "mean_absolute_difference_as_percent_of_the_mean_size": 14.8, "mean_absolute_difference_in_changes_between_members_as_percent_of_their_mean_size": 35.3}, "r²SCAN against HSE06": {"on_each_member's_sign": {"disagree": 0}, "on_each_pair's_order": {"disagree": 0}, "mean_absolute_difference_as_percent_of_the_mean_size": 25.1, "mean_absolute_difference_in_changes_between_members_as_percent_of_their_mean_size": 32.0}}}, {"quantity": "the classical barrier to capturing an electron, in eV, where the level is in the gap and the curves give one under 2.5", "methods_and_checks": ["DFT, in supercells of 120 to 224 sites, with the screened hybrid HSE06, r²SCAN with 1/ε∞ of exact exchange (DD-r²SCAN), the middle-range hybrid HISS and plain r²SCAN. Each has its own band edges and its own curves, along the line between the two charges' minima. A small v is a vacancy. These missed their lab check: half of 16 in HSE06 were 0.12 to 2.3 eV where the measured activation energy is under 0.09, so a high one doesn't show that the real capture is slow."], "members": [{"member": "(+2/+1)", "note": "Its own record has further notes. HSE06's rests on an extended curve."}, {"member": "(+1/0)", "note": "Its own record has further notes. HSE06's is over 2.5."}, {"member": "(0/-1)", "note": "r²SCAN's rests on an extended curve.", "HSE06": 0.06, "r²SCAN": 0.0}, {"member": "(-1/-2)", "note": "DD-r²SCAN's rests on an extended curve.", "DD-r²SCAN": 0.02, "HISS": 0.08}]}, {"quantity": "the classical barrier to capturing a hole, in eV, where the level is in the gap and the curves give one under 2.5", "methods_and_checks": ["DFT, in supercells of 120 to 224 sites, with the screened hybrid HSE06, r²SCAN with 1/ε∞ of exact exchange (DD-r²SCAN), the middle-range hybrid HISS and plain r²SCAN. Each has its own band edges and its own curves, along the line between the two charges' minima. A small v is a vacancy. These missed their lab check: half of 16 in HSE06 were 0.12 to 2.3 eV where the measured activation energy is under 0.09, so a high one doesn't show that the real capture is slow."], "members": [{"member": "(+2/+1)", "note": "Its own record has further notes. HSE06's, DD-r²SCAN's and HISS's rest on an extended curve.", "DD-r²SCAN": 0.06, "HISS": 0.07}, {"member": "(+1/0)", "note": "Its own record has further notes. HSE06's, DD-r²SCAN's and HISS's rest on an extended curve.", "DD-r²SCAN": 0.03, "HISS": 0.05}, {"member": "(0/-1)"}, {"member": "(-1/-2)", "note": "HSE06's is over 2.5."}]}]}